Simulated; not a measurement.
{"material": "amorphous Ge₃₁Sb₇Te₃₂Se₃₀", "nominal_atomic_percent": {"Ge": 31.0, "Sb": 7.0, "Se": 30.0, "Te": 32.0}, "how_its_cells_were_made": "A learned potential (a NEP) cooled 6 melts of about 100 atoms (starting temperature 1200 K) at 0.7 K/ps, under 0.3 GPa, and another, PET-MAD, annealed them. VASP, in r²SCAN+rVV10 without spin, then relaxed each glass's atoms and volume at 0 K. The melts were cooled under a load, which was chosen to bring six trial glasses near their measured densities. So fast a quench leaves more disorder than a real glass has, and the composition may really crystallise or unmix.", "cell": "Number 5 of 6. One cell's values scatter about the glass's.", "atoms_in_the_cell": {"Ge": 31, "Sb": 6, "Se": 30, "Te": 32}, "structure": {"method": "A learned potential's quench, last relaxed in r²SCAN+rVV10 by our DFT code.", "cubic_cell_side_angstrom": 14.653, "positions_angstrom": {"Ge": [[0.7, 9.21, 10.8], [7.18, 6.75, 8.51], [11.7, 2.78, 1.88], [3.54, 12.76, 0.94], [13.79, 1.65, 8.45], [12.22, 8.41, 2.97], [12.13, 5.19, 10.07], [3.35, 1.54, 1.17], [8.43, 1.01, 4.19], [11.52, 13.96, 2.33], [9.16, 8.25, 8.46], [13.03, 2.7, 10.89], [3.17, 13.93, 11.95], [10.92, 10.55, 10.59], [9.33, 9.35, 5.05], [6.19, 6.88, 1.59], [14.24, 2.45, 2.65], [2.87, 5.11, 1.45], [0.08, 5.82, 3.81], [3.53, 10.85, 8.98], [2.62, 11.99, 4.98], [3.41, 6.99, 9.43], [0.53, 5.48, 11.2], [6.97, 3.02, 7.89], [6.89, 12.84, 14.16], [11.37, 14.42, 10.13], [0.95, 9.5, 3.95], [2.6, 14.51, 8.56], [6.48, 3.92, 14.38], [5.66, 6.07, 6.7], [6.88, 8.0, 3.72]], "Sb": [[8.23, 0.89, 12.96], [0.71, 13.36, 2.35], [5.47, 0.75, 9.06], [14.23, 11.66, 10.4], [11.0, 12.6, 13.63], [9.63, 6.27, 1.45]], "Se": [[6.38, 4.6, 2.14], [11.58, 10.0, 4.64], [7.26, 1.73, 0.52], [10.98, 0.85, 0.63], [9.79, 1.55, 9.99], [1.09, 1.09, 7.14], [8.75, 7.03, 4.95], [7.84, 4.71, 9.51], [4.26, 14.6, 13.99], [2.51, 14.2, 4.08], [1.59, 8.38, 8.69], [2.87, 5.97, 11.49], [3.76, 5.23, 7.89], [12.52, 14.17, 8.1], [14.28, 9.18, 2.04], [1.42, 12.22, 8.61], [9.16, 8.97, 10.74], [7.8, 10.17, 3.44], [3.05, 10.38, 3.23], [9.8, 12.66, 10.61], [0.38, 11.24, 5.47], [1.04, 7.5, 5.19], [2.09, 0.95, 10.75], [0.11, 3.51, 12.44], [6.61, 4.12, 5.76], [12.42, 12.09, 1.21], [14.41, 5.07, 9.01], [8.73, 10.23, 7.18], [10.94, 8.46, 1.02], [12.21, 10.46, 12.6]], "Te": [[4.55, 11.85, 6.63], [0.3, 5.38, 1.24], [13.36, 0.11, 4.01], [13.84, 7.51, 12.12], [9.44, 13.3, 3.74], [3.44, 3.91, 3.69], [0.97, 3.81, 5.19], [5.07, 12.77, 10.55], [3.74, 7.52, 1.03], [12.37, 10.27, 8.47], [13.09, 0.22, 12.0], [5.89, 0.82, 3.8], [9.76, 3.21, 3.67], [5.91, 13.02, 2.24], [1.42, 12.15, 12.91], [7.75, 7.26, 14.2], [6.11, 2.02, 11.54], [9.03, 1.35, 6.78], [10.76, 4.41, 7.81], [12.16, 6.03, 4.06], [4.73, 7.86, 5.15], [12.75, 3.08, 6.36], [7.52, 13.92, 7.81], [2.71, 9.75, 12.42], [11.6, 7.33, 7.98], [5.63, 8.26, 10.0], [5.18, 10.81, 0.01], [8.84, 11.09, 14.46], [3.57, 3.6, 14.1], [10.16, 2.97, 12.2], [0.68, 0.91, 0.54], [11.3, 4.58, 14.57]]}}, "density": {"method": "The volume that VASP's r²SCAN+rVV10 gave after the learned potential's quench.", "known_error": "It was about 4% under the measured density in 32 chalcogenide glasses and films.", "g_per_cm3": 4.98}, "thermal_conductivity": {"method": "Calculated by the harmonic theory of Allen and Feldman, in r²SCAN+rVV10 without spin, by our plane-wave PAW DFT code. That relaxed the cell's atoms again at its volume, to 0.003 eV/Å, and found its force constants by perturbation theory, at 300 eV and Γ. They were interpolated to 4×4×4 wavevectors, with the long-ranged forces of the Born charges. A mode's diffusivity sums its couplings to the others by the heat flux, and we gave that sum's delta function a Gaussian's standard deviation of 0.34 meV, which is four spacings of the lower half of the modes. The modes have Bose–Einstein statistics, and the structure is frozen at every temperature. Anharmonicity, the long free paths of sound waves, any electrons' heat and a film's interfaces are left out.", "known_error": "It usually reads low, and it failed its check on changes. For about 35 chalcogenide glasses and films at room temperature, it gave a median of about 0.75 of the measured value, and 0.6 to 1.15 for eight in ten. Most bulk selenides read about 0.7, as did Ge₂Sb₂Te₅, the best-measured film, while one laboratory's films and two Te-rich glasses mostly read high. It followed the changes among bulk Ge–Ga–Se glasses, but among like tellurides it did worse than assuming none. Other temperatures are unchecked, and many such glasses soften or crystallise below 600 K.", "at_300_k_w_per_m_k": 0.145, "along_x_y_and_z_at_300_k_w_per_m_k": [0.159, 0.152, 0.125], "by_temperature_w_per_m_k": {"100 K": 0.134, "150 K": 0.141, "200 K": 0.143, "250 K": 0.144, "300 K": 0.145, "400 K": 0.146, "500 K": 0.146, "600 K": 0.146}}, "dielectric_response": {"method": "Perturbation theory in r²SCAN+rVV10 by our DFT code, on one shifted k-point, with the ions' part from the harmonic modes at Γ. One soft mode can dominate that part in a cell.", "known_error": "These weren't checked against measurements, and defect levels in a quenched cell's gap can inflate them. In 99 chalcogenide cells the electronic constant was a median 6% above that of a method in VASP, and the static one 9%. In this cell, the program warned that the k-points may be too few for this response.", "electronic_dielectric_constant": 11.0, "static_dielectric_constant": 22.6, "mean_born_charges_e": {"Ge": 2.16, "Sb": 3.22, "Se": -1.81, "Te": -1.0}}, "run_times": ["r²SCAN+rVV10 relaxation, perturbation theory with a field and Allen–Feldman sums in our DFT code (99 atoms): 1,341 s on 16 vCPUs (AMD EPYC)."]}